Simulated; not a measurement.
{"formula": "Ba3AlN3", "space_group": "P6_3/m", "property": "band gap under pressure", "method": {"name": "r²SCAN, from cells of slightly less and more volume with the shape and atoms relaxed, at 0 K", "program": "dft", "known_error": "In our tests of r²SCAN on nine mostly stiff crystals without moments, the gap's dE/d ln V was on average 1.0 eV from the measured one and its dE/dP 7 meV per GPa, though a soft crystal's error per GPa can be many times that."}, "caution": "Some of these results are doubtful; see the notes after them.", "values": {"gap_slope_with_pressure_meV_per_GPa": 35.9, "gap_slope_with_log_volume_eV": -0.97, "least_direct_gap_slope_with_log_volume_eV": null, "hydrostatic_bulk_modulus_GPa": 27.1}, "structure": {"cell": {"a": 8.16, "c": 5.632}, "sites": [["Ba", "6h", 0.3623, 0.0647, 0.25], ["Al", "2c", "1/3", "2/3", 0.25], ["N", "6h", 0.1211, 0.6915, 0.25]], "relaxed_in": "r²SCAN", "starting_structure": "a calculated one from the Materials Project"}, "ground_state": {"method": "r²SCAN", "program": "dft", "energy_above_hull_meV_per_atom": 79, "band_gap_eV": 0.56, "magnetic_order": "none"}, "notes_on_the_results": {"notes": ["With 2% less and more volume (steps of 0.02 in ln V), and the shape and atoms relaxed, the pressure changes by +0.66 and −0.43 GPa, which is a bulk modulus of 27.1 GPa. Each 1% of volume changes a by 0.62% and c by −0.23%.", "The r²SCAN gap changes by +22 meV when squeezed and by −17 meV when stretched, so dE/d ln V is −0.97 eV and dE/dP is 35.9 meV per GPa.", "The least direct gap changes by +14 meV when squeezed and by 0 meV when stretched. Those make no single slope. The squeezed side alone gives a dE/d ln V of −0.71 eV and the stretched side −0.01, and neither counts as a result.", "A slope of under 1 eV in the volume is within the method's error, so even its sign is unsure.", "The remaining notes are on the crystal's structure and ground state.", "Another structure of this formula, one built by analogy with a form of Ca₃AlN₃, in space group P2_1/c, lies 22 meV per atom below the crystal.", "At its size, the gap in r²SCAN is typically 20 to 40% too narrow, by our tests, and can be under half the real one."]}, "run_times": {"this_property": ["r²SCAN relaxation in a fixed cell, 7 runs (14 atoms, 175 k-points): from 6 s (1 step) to 9 s (4 steps) on 16 vCPUs (AMD EPYC), summing to 55 s.", "r²SCAN single point with band energies, 2 runs (14 atoms, 96 k-points, bands at 34 k-points): 17 to 19 s each on 4 vCPUs (AMD EPYC).", "r²SCAN single point with band energies (14 atoms, 96 k-points, bands at 34 k-points): 10 s on 16 vCPUs (AMD EPYC).", "Together these used 20 vCPU-minutes."]}}